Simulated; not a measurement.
{"subject": "AlP with Zn on 3.12% of the Al sites (7.6×10²⁰ cm⁻³)", "series": ["Dopants on 3.12% of the Al sites of AlP (7.6×10²⁰ cm⁻³)", "Zn on Al in AlP"], "host": {"name": "AlP", "space_group": "F-43m", "conventional_vectors_ang": {"a": [5.478, 0.0, 0.0], "b": [0.0, 5.478, 0.0], "c": [0.0, 0.0, 5.478]}, "about": "Its lattice was relaxed beforehand in our DFT code, with r²SCAN.", "conduction_edge_at": "X", "valence_edge_at": "Γ"}, "cell": {"about": "One neutral dopant in a periodic cell with the undoped lattice, so the dopants form an ordered array, all of them substitutional, with no pairs, clusters or compensating defects. It doesn't show whether so much can be dissolved, or how much of it would be active in a real sample. In particular, one neutral dopant can't form a negative DX centre by taking another's electron.", "formula": "Al31P32Zn", "nearest_dopants_apart_ang": 11.0, "vectors_ang": [[10.957, 0.0, 0.0], [0.0, 10.957, 0.0], [0.0, 0.0, 10.957]]}, "structure": {"method": "r²SCAN in VASP 6.6.1 (our patched build), on a k-mesh of 3×3×3, through Γ, with our own optimiser. PBEsol first relaxed 6 starts with no symmetry in a cell of 64 atoms: the dopant on its site, with its neighbours moved out or in, with a bond broken in either of two ways, and shaken. r²SCAN then relaxed the lowest few there, each with the symmetry that it nearly had, and the best once more with no symmetry and a bond stretched. A form with less symmetry is taken only if it's lower by about 0.03 eV. In r²SCAN, a dopant whose valence differs from the replaced atom's began with a moment, and unless one is given lost it, or was lower without it. A hybrid's own relaxation, which wasn't run, might trap a carrier that this leaves free.", "site": "Al site, beside 4 P", "point_group": "-43m", "keeps_the_site's_symmetry": true, "dopant's_move_ang": 0.0, "bonds_ang": ["P 2.375", "P 2.375", "P 2.375", "P 2.375"], "the_replaced_atom's_bonds_ang": ["P 2.372", "P 2.372", "P 2.372", "P 2.372"], "atoms_near_the_dopant_ang": ["Zn 0.000 0.000 0.000", "P 1.371 1.371 1.371", "P 1.371 -1.371 -1.371", "P -1.371 1.371 -1.371", "P -1.371 -1.371 1.371", "Al 0.013 2.728 2.728", "Al -0.013 2.728 -2.729", "Al -0.013 -2.729 2.728", "Al 0.013 -2.729 -2.729", "Al 2.728 0.013 2.728", "Al 2.728 -0.013 -2.729", "Al 2.728 2.728 0.013", "Al 2.728 -2.729 -0.013", "Al -2.729 -0.013 2.728", "Al -2.729 0.013 -2.729", "Al -2.729 2.728 -0.013", "Al -2.729 -2.729 0.013"]}, "lattice_strain": {"method": "r²SCAN in VASP 6.6.1 (our patched build): the doped cell's stress, less the undoped cell's and corrected for the plane waves' cutoff and the forces left on its atoms, over the host's stiffness. This is the strain that would free the cell, to first order, averaged over the dopant's orientations. It includes the free carriers' own effect. The bands below are at the undoped lattice, and the gap's further change is the undoped host's under this strain, in r²SCAN.", "known_error": "Against measured lattices, for 17 dopants in Si, Ge, diamond, GaAs, GaSb and two oxides, the median error in the strain over the dopants' density was 0.25 Å³, or 9%, with every sign right, which passed our check. In those oxides, Nb's in SrTiO₃ was 1% too large, and Sn's in In₂O₃ 37% too small. It has no layered host.", "mean_linear_strain_percent": -0.014, "linear_strain_over_the_dopants'_density_ang3": -0.19, "gap's_further_change_eV": -0.001}, "bands": {"method": "Each method is a self-consistent run in VASP 6.6.1 (our patched build) on the structure above, with a Gaussian smearing of 0.08 eV and no spin–orbit coupling. Our own script unfolds its orbitals by projecting them on the host's Bloch states. A doped cell's band edge is where most of the weight of the host's edge state has gone, so the dopant's own states may lie in the gap beyond it. Where the dopant splits degenerate states, an edge or valley is the mean of those that fold onto one k-point of the cell. Changes are from the same cell with no dopant, and an edge's own shift is against the mean potential at the cores of the host's atoms beyond the dopant's neighbours. A share on an atom is that of the weight within all the atoms' spheres. Carriers count as free where over half of their orbital (or 35%, if that gives a whole number of them) lies on the host's few states nearest the edge, or nearly all on its nearest dozen, and the edge itself holds some. Two filled orbitals that share one such state evenly count as one. The plane waves reach 430 eV, with the PAW files Al_GW, P_GW and Zn_GW. The undoped host's Fermi surface for that many carriers comes from fine k-meshes of its primitive cell, in the same method, at 0 K, and gives the rigid bands' values. The unfolded band's shift and slope at 4 pairs of k-points then give the values with the dopant, and those with the same carriers in a uniform background in its place. Those points lie away from the array's Bragg planes, on HSE06's surface for the nearest of 0.5, 1, 2 or 3 carriers in the cell. An ordered array also slows an orbital just by mixing in the host's states that it folds nearby, as a random alloy wouldn't. So the slope is divided by that which the same mixture of up to 14 of the nearest would have in the rigid bands. The Fermi level and the edges keep the array's repulsion between those states, except among nearly level ones, whose mean is taken. The optical mass is ne²/ε₀ωp², with ωp unscreened, so a measured plasma edge lies lower by about √ε∞. It has no enhancement by phonons. None of these functionals has the carriers' dynamical screening, which narrows a real doped crystal's gap, and only the hybrid has part of their exchange. The array folds host states near the valence edge onto each other, and the dopant's self-consistent potential mixes them. The scattering potential is the root-mean-square matrix element between those that first become nearly level, about 0.15 eV from the edge and 0.57 Å⁻¹ apart, times the cell's volume. Where a second band is nearly level at the same wavevector, the mean includes the element with it too, which may be zero by symmetry. In the Born approximation the rate of scattering between them goes as its square. It isn't a mobility, and says nothing of scattering between other states. It's left out where the dopant mixes them strongly with further levels.", "known_error": "The masses missed our check against measured plasma energies: for 10 pairs of host and dopant, HSE06's median error was 32%, and the meta-GGAs' 19 to 34%. In HSE06, Mo in In₂O₃ got no mass, and counts as a miss. P in Ge was within 1%, Sn in In₂O₃ about 10% too light, C in GaAs 45% too heavy, and Nb in SrTiO₃ 65% too light. Two labs' masses for Al in ZnO themselves differ by a factor of 1.8. The rise of the absorption edge, or of the Fermi level over the valence edge, missed our check: for 10 donors in oxides and GaN, HSE06's was always above the measured one, by a median of 0.24 eV, or 82%, and the meta-GGAs' by 0.23 to 0.29 eV. It had the right order in 39 of the 41 pairs of one lab's samples that differ by over 0.05 eV. The gap's narrowing by carriers missed our check: for Si in β-Ga₂O₃ and Zn in GaAs, HSE06 gave only about 12% of that inferred from measurements, and the meta-GGAs about 5%. In our tests on F in ZnO and Al in Si, a cutoff of 620 eV with finer grids moved the meta-GGAs' change of gap, Fermi level and mass by at most 1%. For Al in 54 atoms of Si, a finer k-mesh moved HSE06's by 3%, 1% and under 1%. The array's shape matters. For 147 dopants in two shapes of cell, scaled to one concentration, r²SCAN's change of gap differed by a median of 0.012 eV (28% of it), and for one in ten by over 0.04 eV, or more than its own size. Between two shapes of cell, for 120 donors and acceptors in r²SCAN, the dopant's effect on the Fermi level differed by a median of 0.006 eV (2% of its depth), and for one in ten by over 0.04 eV (9%). Its effect on the mass differed by under 4% of the mass for nine in ten.", "HSE06, a screened hybrid": {"k_mesh": "2×2×2, shifted off Γ", "spin": "It was run without spin.", "outcome": "Each dopant gives 1 free hole to the host's valence band, or 7.6×10²⁰ cm⁻³.", "undoped_gap_eV": 2.285, "gap_change_eV": -0.073, "conduction_edge": {"shift_eV": 0.069, "weight_kept_percent": 99, "on_the_dopant_percent": 1.1}, "valence_edge": {"shift_eV": 0.142, "weight_kept_percent": 91, "on_the_dopant_percent": 3.3, "split_between": [{"shift_eV": -0.485, "weight_percent": 8}, {"shift_eV": 0.142, "weight_percent": 91}]}, "free_holes": {"with_the_dopant": {"fermi_level_below_the_valence_edge_eV": 0.124, "fermi_level_below_the_conduction_edge_eV": 2.337, "optical_mass_in_electron_masses": 0.609, "unscreened_plasma_energy_eV": 1.31}, "undoped_in_a_uniform_background": {"gap_change_eV": 0.005, "fermi_level_below_the_valence_edge_eV": 0.139, "optical_mass_in_electron_masses": 0.602, "unscreened_plasma_energy_eV": 1.32}, "undoped_with_rigid_bands": {"fermi_level_below_the_valence_edge_eV": 0.134, "optical_mass_in_electron_masses": 0.606, "unscreened_plasma_energy_eV": 1.32, "states_at_the_fermi_level_per_eV_cm3": 8.2e+21}}, "band_at_the_fermi_surface": {"slope_over_the_undoped_band's": 0.99, "at_each_pair_of_k_points": [1.0, 1.01, 0.99, 0.99], "with_only_the_seven_nearest_put_down_to_the_array": 0.95, "with_the_array's_own_slowing": 0.9, "weight_kept_percent": 82, "on_the_dopant_percent": 4.1, "mostly_in_its_shell": "p", "on_the_replaced_atom_when_undoped_percent": 0.5}, "scattering_potential_for_holes_eV_ang3": 66.0}, "r²SCAN, a meta-GGA": {"k_mesh": "6×6×6, shifted off Γ", "spin": "It was started with a moment, and lost it.", "outcome": "Each dopant gives 1 free hole to the host's valence band, or 7.6×10²⁰ cm⁻³.", "undoped_gap_eV": 1.933, "gap_change_eV": -0.054, "conduction_edge": {"shift_eV": 0.07, "weight_kept_percent": 99, "on_the_dopant_percent": 1.2}, "valence_edge": {"shift_eV": 0.124, "weight_kept_percent": 90, "on_the_dopant_percent": 4.0, "split_between": [{"shift_eV": -0.451, "weight_percent": 9}, {"shift_eV": 0.124, "weight_percent": 90}]}, "free_holes": {"with_the_dopant": {"fermi_level_below_the_valence_edge_eV": 0.115, "fermi_level_below_the_conduction_edge_eV": 1.994, "optical_mass_in_electron_masses": 0.644, "unscreened_plasma_energy_eV": 1.28}, "undoped_in_a_uniform_background": {"gap_change_eV": 0.027, "fermi_level_below_the_valence_edge_eV": 0.129, "optical_mass_in_electron_masses": 0.635, "unscreened_plasma_energy_eV": 1.29}, "undoped_with_rigid_bands": {"fermi_level_below_the_valence_edge_eV": 0.129, "optical_mass_in_electron_masses": 0.632, "unscreened_plasma_energy_eV": 1.29, "states_at_the_fermi_level_per_eV_cm3": 8.5e+21}, "rigid_bands'_change_with_spin_orbit_coupling": {"fermi_level's_depth_eV": 0.019, "optical_mass_percent": 5}}, "band_at_the_fermi_surface": {"slope_over_the_undoped_band's": 0.98, "at_each_pair_of_k_points": [0.99, 1.0, 0.97, 0.97], "with_only_the_seven_nearest_put_down_to_the_array": 0.93, "with_the_array's_own_slowing": 0.88, "weight_kept_percent": 80, "on_the_dopant_percent": 4.9, "mostly_in_its_shell": "p", "on_the_replaced_atom_when_undoped_percent": 0.5}, "scattering_potential_for_holes_eV_ang3": 64.0}, "TASK, a meta-GGA made for band gaps": {"k_mesh": "6×6×6, shifted off Γ", "spin": "It was started with a moment, and lost it.", "outcome": "Each dopant gives 1 free hole to the host's valence band, or 7.6×10²⁰ cm⁻³.", "undoped_gap_eV": 2.492, "gap_change_eV": -0.062, "conduction_edge": {"shift_eV": 0.075, "weight_kept_percent": 99, "on_the_dopant_percent": 1.2}, "valence_edge": {"shift_eV": 0.137, "weight_kept_percent": 89, "on_the_dopant_percent": 4.3, "split_between": [{"shift_eV": -0.465, "weight_percent": 9}, {"shift_eV": 0.137, "weight_percent": 89}]}, "free_holes": {"with_the_dopant": {"fermi_level_below_the_valence_edge_eV": 0.116, "fermi_level_below_the_conduction_edge_eV": 2.546, "optical_mass_in_electron_masses": 0.638, "unscreened_plasma_energy_eV": 1.28}, "undoped_in_a_uniform_background": {"gap_change_eV": 0.03, "fermi_level_below_the_valence_edge_eV": 0.132, "optical_mass_in_electron_masses": 0.623, "unscreened_plasma_energy_eV": 1.3}, "undoped_with_rigid_bands": {"fermi_level_below_the_valence_edge_eV": 0.132, "optical_mass_in_electron_masses": 0.621, "unscreened_plasma_energy_eV": 1.3, "states_at_the_fermi_level_per_eV_cm3": 8.3e+21}}, "band_at_the_fermi_surface": {"slope_over_the_undoped_band's": 0.97, "at_each_pair_of_k_points": [0.98, 0.99, 0.97, 0.97], "with_only_the_seven_nearest_put_down_to_the_array": 0.92, "with_the_array's_own_slowing": 0.87, "weight_kept_percent": 79, "on_the_dopant_percent": 5.3, "mostly_in_its_shell": "d", "on_the_replaced_atom_when_undoped_percent": 0.5}, "scattering_potential_for_holes_eV_ang3": 70.0}, "LAK, a meta-GGA made for gaps and bonding": {"k_mesh": "6×6×6, shifted off Γ", "spin": "It was started with a moment, and lost it.", "outcome": "Each dopant gives 1 free hole to the host's valence band, or 7.6×10²⁰ cm⁻³.", "undoped_gap_eV": 2.399, "gap_change_eV": -0.067, "conduction_edge": {"shift_eV": 0.068, "weight_kept_percent": 99, "on_the_dopant_percent": 1.2}, "valence_edge": {"shift_eV": 0.135, "weight_kept_percent": 88, "on_the_dopant_percent": 4.6, "split_between": [{"shift_eV": -0.425, "weight_percent": 10}, {"shift_eV": 0.135, "weight_percent": 88}]}, "free_holes": {"with_the_dopant": {"fermi_level_below_the_valence_edge_eV": 0.111, "fermi_level_below_the_conduction_edge_eV": 2.444, "optical_mass_in_electron_masses": 0.68, "unscreened_plasma_energy_eV": 1.24}, "undoped_in_a_uniform_background": {"gap_change_eV": 0.025, "fermi_level_below_the_valence_edge_eV": 0.128, "optical_mass_in_electron_masses": 0.663, "unscreened_plasma_energy_eV": 1.26}, "undoped_with_rigid_bands": {"fermi_level_below_the_valence_edge_eV": 0.129, "optical_mass_in_electron_masses": 0.66, "unscreened_plasma_energy_eV": 1.26, "states_at_the_fermi_level_per_eV_cm3": 8.6e+21}}, "band_at_the_fermi_surface": {"slope_over_the_undoped_band's": 0.97, "at_each_pair_of_k_points": [0.98, 0.99, 0.96, 0.96], "with_only_the_seven_nearest_put_down_to_the_array": 0.91, "with_the_array's_own_slowing": 0.85, "weight_kept_percent": 77, "on_the_dopant_percent": 5.8, "mostly_in_its_shell": "p", "on_the_replaced_atom_when_undoped_percent": 0.5}, "scattering_potential_for_holes_eV_ang3": 70.0}, "agreement": "The methods agree on the number of free carriers. At the undoped lattice the gap narrows in HSE06, r²SCAN, TASK and LAK. Against the rigid bands', the optical mass changes by no more than 8% in HSE06, r²SCAN, TASK and LAK."}, "run_times": ["PBEsol relaxation of a doped cell in VASP, 6 runs (64 atoms): 251 to 407 s each on 8 vCPUs (AMD EPYC, Intel Xeon).", "r²SCAN relaxation of a doped cell in VASP, 2 runs (64 atoms): 364 to 504 s each on 16 vCPUs (AMD EPYC).", "r²SCAN relaxation of a doped cell in VASP (64 atoms): 1,468 s on 32 vCPUs (AMD EPYC).", "r²SCAN bands of the doped cell in VASP, 2 runs (64 atoms): 508 to 1,080 s each on 32 vCPUs (AMD EPYC, Intel Xeon).", "r²SCAN stress of the doped cell in VASP (64 atoms): 1,103 s on 32 vCPUs (AMD EPYC).", "r²SCAN stress of the undoped cell in VASP (64 atoms): 580 s on 32 vCPUs (AMD EPYC).", "r²SCAN bands of the undoped cell in VASP (64 atoms): 527 s on 32 vCPUs (Intel Xeon).", "r²SCAN bands of the undoped cell with carriers in a uniform background in VASP (64 atoms): 449 s on 32 vCPUs (AMD EPYC).", "TASK bands of the doped cell in VASP (64 atoms): 719 s on 32 vCPUs (Intel Xeon).", "TASK bands of the undoped cell in VASP (64 atoms): 328 s on 32 vCPUs (AMD EPYC).", "TASK bands of the undoped cell with carriers in a uniform background in VASP (64 atoms): 906 s on 32 vCPUs (Intel Xeon).", "LAK bands of the doped cell in VASP (64 atoms): 877 s on 32 vCPUs (Intel Xeon).", "LAK bands of the undoped cell in VASP (64 atoms): 385 s on 32 vCPUs (AMD EPYC).", "LAK bands of the undoped cell with carriers in a uniform background in VASP (64 atoms): 462 s on 32 vCPUs (AMD EPYC).", "HSE06 bands of the doped cell in VASP (64 atoms): 1,186 s on 32 vCPUs (AMD EPYC).", "HSE06 bands of the undoped cell in VASP (64 atoms): 1,948 s on 32 vCPUs (Intel Xeon).", "HSE06 bands of the undoped cell with carriers in a uniform background in VASP (64 atoms): 1,995 s on 32 vCPUs (AMD EPYC)."]}